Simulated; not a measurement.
{"fragment": "CH3OH", "formula": "CH4O", "covered_by": "acac*, 3 in the cell, or 1.7 a nm²", "abbreviations": {"acac": "acetylacetonate, C5H7O2"}, "face": "Rh(211)", "about": "Part of a network of reactions for the thermal atomic layer deposition of Rh on itself. The slab was cut from the crystal at rev-vdW-DF2's lattice (a = 3.811 Å), and is 8.4 Å thick, with its lowest 50% of atoms held. It has (111) terraces three atoms wide, between (100) steps. In rev-vdW-DF2's tests of this slab with Cl, CO and an adatom, a finer k-mesh than the energies' moved an energy of adsorption by up to 0.02 eV (1.3%), a wider cell (where the site was the same) by 0.006 eV (0.4%), and more held layers by 0.03 eV (1.7%), where the percentages are of those energies' mean size. The clean slab has no moment in rev-vdW-DF2, but r²SCAN+rVV10 has a magnetic state that is 2 meV an atom lower, which isn't used.", "method": "Plane-wave PAW DFT in our DFT code. rev-vdW-DF2 made the structures and vibrations, from starts that learned potentials proposed, and r²SCAN+rVV10, optB88-vdW and RPBE are single points on those structures. optB88-vdW is close kin to rev-vdW-DF2, so their agreement shows little. RPBE has no dispersion, so it binds large fragments too weakly, to the slab and to each other. A star marks what is adsorbed. Energies are electronic, with no zero-point energy unless they say so. PET-MAD ran with D3 dispersion. The slab is Rh120, with its lowest 60 atoms held, in a cell of 1.78 nm² by 25 Å, with a dipole correction. Its k-mesh is 2×2 shifted for structures and 2×2 shifted for energies, which are extrapolated from a Gaussian smearing of 0.2 eV. Each energy had a search for lower electronic states. rev-vdW-DF2's also tested for a magnet, and the other methods have spin only where it found one. In a bond or a structure the slab's atoms are marked (s) and the layer's (l), and z is from the slab's highest atom under the layer alone. Atoms count as bonded within 1.22 times the sum of their covalent radii plus 0.1 Å, and hollows of different stacking aren't told apart. Wavenumbers are with the slab held still, so by the reduced mass the stretch of a bond to one of its atoms is too low, by up to about half where that atom is much the lighter. The layer is held still too, so the stretch of a heavy atom's bond to one of its light atoms can be several times too low. The layer's copies are spectators, and whatever the equation names is added to them. Every structure has that same count, which stay whole on the slab but are arranged anew, and its energy is taken against the layer alone, as its own search arranged it, which needn't be the lowest way. What is added can squeeze the spectators into the rest of a small cell, which can cost more than on a wide face at this coverage. Only a metal atom that is added, bare or in a complex, may bond to spectators, and not if one of its ligands is their like. Any other bond to one counts as another species, and so as another step. Whether such a layer would form, or last at a process's temperature, isn't tested here.", "the_layer_alone_in_rev-vdW-DF2": {"copies_by_their_bonds": {"C to 1 Rh (×2); O to 1 Rh (×2)": 2, "C to 1 Rh (×3); O to 1 Rh (×2)": 1}}, "known_errors": ["Against 9 binding energies of H, O and small molecules on Ru, Rh and Ir, derived from measurements, the mean absolute error was 0.33 eV (29% of the mean size) in rev-vdW-DF2, 0.49 (43%) in r²SCAN+rVV10, 0.33 (29%) in optB88-vdW and 0.29 (25%) in RPBE. In rev-vdW-DF2, all of them were too strong. RPBE's error is mostly that of NH₃ and two alkanes, which it binds too weakly or not at all. In rev-vdW-DF2, 7 differences between them of over 0.2 eV (0.61 on average) were 25% off, and 100% had the right sign. So rev-vdW-DF2 missed our pass mark (0.2 eV and 25%, with differences under 50% off and 85% right in sign). Trends between faces are barely tested. No measured case had a halogen, a precursor or a large ligand, or was on Mo or a compound.", "That check is of clean faces. Among spectators only two values were checked, water's binding among O on Ru and CO's barrier to burning among O on Rh (with 0.44 of a layer, against the measured 0.5), and the mean absolute error was 0.18 eV (20% of the mean size) in rev-vdW-DF2, 0.33 (37%) in r²SCAN+rVV10, 0.18 (21%) in optB88-vdW and 0.27 (30%) in RPBE. These are too few for a pass.", "A lower arrangement may exist. A fragment that is no step's reactant has seldom had such a start.", "Of 161 random states and tops on covered faces, a search twice as long from another seed found one lower by over 0.1 eV for 29 (18%), by 1.12 eV at most, and only a higher one for 25. It found one for 1 of the 2 that had none.", "In 14 random cases with no spin in the narrower cells, VASP's r²SCAN+rVV10 gave the saddles' heights over their two ends within 0.008 eV of this program's on average (1.0% of their mean size), and 0.04 eV at worst."], "search": "The learned potential PET-MAD relaxed 66 starts, and then 32 changes to the lowest. Another learned potential relaxed the lowest again. DFT relaxed 4 of the proposed structures.", "reaction": "CH3OH(g) → CH3OH*", "its_energy_eV": {"covered": {"rev-vdW-DF2": -1.07, "r²SCAN+rVV10": -1.22, "optB88-vdW": -1.11, "RPBE": -0.36, "range": "0.86 eV, 91% of their mean size (0.15 eV without RPBE)", "signs": "agree"}, "clean": {"rev-vdW-DF2": -0.82, "r²SCAN+rVV10": -0.98, "optB88-vdW": -0.85, "RPBE": -0.2}}, "rise_from_the_clean_face_eV": {"rev-vdW-DF2": -0.25, "r²SCAN+rVV10": -0.24, "optB88-vdW": -0.26, "RPBE": -0.16, "range": "0.10 eV, 44% of their mean size (0.02 eV without RPBE)", "signs": "agree"}, "in_rev-vdW-DF2": {"bonded": "O to 1 Rh", "bonded_on_the_clean_face": "O to 1 Rh", "bonds_to_the_slab_Å": {"O5–Rh(s)": [2.17]}, "own_bonds_Å": {"C1–H2": 1.1, "C1–H3": 1.1, "C1–H4": 1.1, "C1–O5": 1.44, "O5–H6": 1.01}, "bader_charge_e": 0.07, "bader_charges_e": {"C1": 0.47, "H2": 0.03, "H3": 0.02, "H4": 0.02, "O5": -1.08, "H6": 0.61}, "work_function_eV": {"the_layer_alone": 4.52, "with_it": 4.29}, "wavenumbers_cm-1": "62 118 131 142 195 324 876 992 1109 1132 1394 1412 1435 1447 2926 2999 3003 3023", "to_the_nearest_spectators_Å": ["H6–O(l) 1.69", "H3–H(l) 2.43", "H2–H(l) 3.73"], "structure_Å": "C1 0.00 0.00 2.92; H2 -0.41 1.01 2.79; H3 1.06 0.00 2.60; H4 -0.08 -0.31 3.97; O5 -0.79 -0.88 2.10; H6 -0.54 -1.84 2.25; Rh(s) -0.80 -0.59 -0.05; O(l) -0.30 -3.51 2.08; H(l) 3.38 -0.44 2.05; H(l) 1.98 3.86 2.59"}, "notes": ["Some of the clean face's values are from a cell of another width."], "run_times": ["a search for a fragment's layers with the learned potential PET-MAD (260 atoms): 11,988 s on 16 vCPUs (AMD EPYC).", "anneals by molecular dynamics, and relaxations with a learned potential, and not DFT (162 atoms): 139 s on one shared H100.", "relaxations with a learned potential, and not DFT, 2 runs (162 to 168 atoms): 3 s each on one shared H100.", "rev-vdW-DF2 relaxation of a slab in our DFT code, 8 runs (162 to 168 atoms): 449 to 1,946 s each on 16 vCPUs (AMD EPYC).", "rev-vdW-DF2 single point on a slab in our DFT code, with a search for lower electronic states, 4 runs (162 to 168 atoms): 250 to 1,678 s each on 16 vCPUs (AMD EPYC, Intel Xeon).", "a search for a fragment's poses with the learned potential PET-MAD (126 atoms): 472 s on 16 vCPUs (AMD EPYC).", "a search for a fragment's poses among spectators with the learned potential PET-MAD (168 atoms): 1,515 s on 16 vCPUs (Intel Xeon).", "r²SCAN+rVV10 single point on a slab in our DFT code, with a search for lower electronic states, 2 runs (162 to 168 atoms): 286 to 600 s each on 16 vCPUs (AMD EPYC, Intel Xeon).", "optB88-vdW single point on a slab in our DFT code, with a search for lower electronic states, 2 runs (162 to 168 atoms): 106 to 168 s each on 16 vCPUs (AMD EPYC, Intel Xeon).", "RPBE single point on a slab in our DFT code, with a search for lower electronic states, 2 runs (162 to 168 atoms): 128 to 266 s each on 16 vCPUs (Intel Xeon).", "rev-vdW-DF2 force constants of an adsorbate by finite differences in our DFT code (168 atoms): 3,742 s on 16 vCPUs (Intel Xeon)."]}